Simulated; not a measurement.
{"formula": "C10H5N3O2", "space_group": "Pna2_1", "property": "relaxed structure and formation energy", "method": {"name": "r²SCAN+rVV10", "program": "dft", "known_error": "On molecular and organic crystals with hydrogen in our tests, none with a Hubbard U, it put 14 formation energies 0.1 eV per atom below their measured enthalpies, and made volumes 5% too small, on average. Its competing phases and elements may have used any of our builds. Put on one zero, their energies agreed within 0.13 meV per atom in nine of ten, but about one magnetic run in fifty ended in another state."}, "notes": ["The hull is built from a list of measured and predicted phases of these elements, in the same method. Most of those were relaxed by a learned potential and then loosely by DFT, which in a few left the potential's cell as it was.", "The formation energy leaves out zero-point energy, which matters with so much hydrogen.", "The cohesive energy is relative to free atoms, and not to free molecules.", "An organic compound can lie far above the hull and still keep, since its bonds change only over high barriers.", "The groups are judged by their atoms' distances, and leave out bonds to metals.", "A label such as C1 counts that element's sites, in the structure's order.", "The formation energy is relative to graphite, H₂ molecules, O₂ molecules and N₂ molecules.", "Our list of phases has no other structure of this formula, so none was compared.", "In a crystal of molecules, the gap in r²SCAN+rVV10 was typically 35 to 45% narrower than by G₀W₀ in our tests."], "values": {"formation_energy_eV_per_atom": 0.113, "energy_above_hull_meV_per_atom": 488, "cohesive_energy_eV_per_atom": 5.33, "band_gap_eV": 2.24, "gap_is_direct": true, "least_direct_gap_eV": 2.24, "density_g_per_cm3": 1.59, "volume_Å3_per_atom": 10.42, "magnetic_order": "none", "covalent_groups_of_non_metals_per_formula_unit": {"C10H5N3O2": 1}, "dimensions_of_bonding": 0, "is_polar": true, "nearest_neighbours_Å": {"C–H": 1.08, "C–N": 1.16, "O–N": 1.22, "C–C": 1.37}, "neighbours": {"C1 and C5": "3 C at 1.37 to 1.44 Å", "C2 and C4": "1 N at 1.16 Å and 1 C at 1.42 Å (N–C–C 177 to 179°)", "C3, C6, C7, C8 and C9": "1 H at 1.08 to 1.09 Å and 2 C at 1.37 to 1.44 Å (C–C–C 118 to 130°)", "C10": "2 C at 1.39 Å and 1 N at 1.46 Å", "H1, H2, H3, H4 and H5": "1 C at 1.08 to 1.09 Å", "O1 and O2": "1 N at 1.22 to 1.23 Å", "N1 and N2": "1 C at 1.16 Å", "N3": "2 O at 1.22 and 1.23 Å (124° apart) and 1 C at 1.46 Å"}, "lowest_mixture_of_other_formulas": [{"formula": "C", "share_of_atoms": 0.456}, {"formula": "NH4CH2O2N", "space_group": "Ibam", "share_of_atoms": 0.344, "formation_energy_eV_per_atom": -0.731, "structure_is_from": "the Materials Project"}, {"formula": "NH4HCO3", "space_group": "Pccn", "share_of_atoms": 0.125, "formation_energy_eV_per_atom": -0.965, "structure_is_from": "the Materials Project"}, {"formula": "N2", "space_group": "P4_2/mnm", "share_of_atoms": 0.075, "formation_energy_eV_per_atom": -0.047, "structure_is_from": "the Materials Project"}], "energy_above_that_mixture_meV_per_atom": 488}, "structure": {"cell": {"a": 19.302, "b": 3.676, "c": 11.745}, "sites": [["C", "4a", 0.0234, 0.2182, 0], ["C", "4a", 0.03, 0.1053, 0.1153], ["C", "4a", 0.0322, 0.6016, 0.4552], ["C", "4a", 0.079, 0.1105, 0.9278], ["C", "4a", 0.0965, 0.4973, 0.5086], ["C", "4a", 0.1134, 0.5674, 0.623], ["C", "4a", 0.1459, 0.3273, 0.4378], ["C", "4a", 0.1778, 0.4765, 0.6647], ["C", "4a", 0.2104, 0.2313, 0.4794], ["C", "4a", 0.225, 0.3089, 0.5925], ["H", "4a", 0.0285, 0.5399, 0.365], ["H", "4a", 0.0773, 0.6968, 0.6803], ["H", "4a", 0.133, 0.2722, 0.3497], ["H", "4a", 0.1909, 0.532, 0.7523], ["H", "4a", 0.2485, 0.099, 0.4263], ["O", "4a", 0.1701, 0.5102, 0.0815], ["O", "4a", 0.1933, 0.809, 0.2359], ["N", "4a", 0.0349, 0.0073, 0.2085], ["N", "4a", 0.1236, 0.0076, 0.8705], ["N", "4a", 0.2077, 0.703, 0.1399]], "relaxed_in": "r²SCAN+rVV10", "before_relaxation": {"source": "a measured one from the Crystallography Open Database", "space_group": "Pna2_1", "cell": {"a": 19.556, "b": 3.873, "c": 11.982}, "sites": [["C", "4a", 0.0207, 0.2129, 0], ["C", "4a", 0.0292, 0.1242, 0.1162], ["C", "4a", 0.0342, 0.6315, 0.456], ["C", "4a", 0.0764, 0.1105, 0.9288], ["C", "4a", 0.0984, 0.5234, 0.508], ["C", "4a", 0.1151, 0.5824, 0.6207], ["C", "4a", 0.1465, 0.3604, 0.4404], ["C", "4a", 0.1777, 0.4847, 0.6616], ["C", "4a", 0.2092, 0.2589, 0.4808], ["C", "4a", 0.2236, 0.3248, 0.5916], ["H", "4a", 0.031, 0.5846, 0.3801], ["H", "4a", 0.0835, 0.688, 0.6676], ["H", "4a", 0.1359, 0.3189, 0.3659], ["H", "4a", 0.189, 0.5262, 0.7358], ["H", "4a", 0.2409, 0.1495, 0.435], ["O", "4a", 0.1735, 0.5374, 0.0802], ["O", "4a", 0.1954, 0.8112, 0.2321], ["N", "4a", 0.0357, 0.0513, 0.2069], ["N", "4a", 0.1199, 0.0187, 0.8724], ["N", "4a", 0.21, 0.716, 0.1378]]}}, "measured": ["Measured at 297 K: a = 19.556 Å, b = 3.873 Å and c = 11.982 Å (Chang et al., Acta Crystallographica E, 2012; COD 2234454). The relaxed volume is 8.2% smaller. In the measured cell, the relaxed fractional coordinates put every atom but H within 0.18 Å of its measured place, and every H within 0.28 Å. A measured place of H is often rough, above all where it was found with X-rays, which hardly see H and put it too near the atom that it is bonded to. One C atom's nearest N in the measured crystal lies at 1.13 Å, and in the relaxed one those two lie 1.16 Å apart. Either the calculation or the measurement may be at fault, since published coordinates are often much less sure than the cell."], "notes_on_the_results": {"notes": ["DFT reaches this structure both by itself and after a learned potential has taken the relaxation's first steps. No distortion of lower symmetry was looked for, except any that an order of spins or orbitals brings, so the crystal may be unstable against one.", "Its volume ends 8% smaller than in the measured structure from which it began. The calculation leaves out thermal and zero-point expansion.", "The strongest bonds, judged by their lengths, form separate C₁₀H₅O₂N₃ groups, and the shortest contact between those is H–H at 2.37 Å. Between atoms other than H it is C–O at 2.92 Å.", "No moments survive from a start with parallel spins.", "The band gap is direct, at Γ."]}, "run_times": {"relaxation_and_ground_state": ["The learned potential PET-MAD, first guess at the structure, which DFT may not use (80 atoms): 29 s on 4 vCPUs (Intel Xeon).", "r²SCAN+rVV10 single point, 2 runs (80 atoms, 10 k-points, spin-polarised): 33 to 35 s each on 16 vCPUs (Intel Xeon).", "r²SCAN+rVV10 relaxation, 5 runs (80 atoms): from 24 s (12 k-points, 2 steps) to 49 s (60 k-points, 2 steps) on 16 vCPUs, summing to 2.6 min.", "r²SCAN+rVV10 single point with band energies, 2 runs (80 atoms, 12 k-points): 27 s (bands at 4 k-points) and 34 s (bands at 32 k-points) on 16 vCPUs (Intel Xeon).", "Together these used 78 vCPU-minutes."]}}